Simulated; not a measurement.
{"step": "HCOOH* → HCO* + OH*", "covered_by": "(Cp)*, 4 in the cell, or 2.4 a nm²", "abbreviations": {"Cp": "cyclopentadienyl, C5H5"}, "face": "Mo(321)", "about": "Part of a network of reactions for the thermal atomic layer deposition of Mo on itself. The slab was cut from the crystal at rev-vdW-DF2's lattice (a = 3.149 Å), and is 8.2 Å thick, with its lowest 45% of atoms held. It has narrow (110) terraces, between close-packed steps. In rev-vdW-DF2's tests of this slab with Cl, CO and an adatom, a finer k-mesh than the energies' moved an energy of adsorption by up to 0.02 eV (0.9%), a wider cell (where the site was the same) by 0.010 eV (0.5%), and more held layers by 0.007 eV (0.4%), where the percentages are of those energies' mean size.", "method": "Plane-wave PAW DFT in our DFT code. rev-vdW-DF2 made the structures and vibrations, from starts that learned potentials proposed, and r²SCAN+rVV10, optB88-vdW and RPBE are single points on those structures. optB88-vdW is close kin to rev-vdW-DF2, so their agreement shows little. RPBE has no dispersion, so it binds large fragments too weakly, to the slab and to each other. A star marks what is adsorbed. Energies are electronic, with no zero-point energy unless they say so. PET-MAD ran with D3 dispersion. The slab is Mo99, with its lowest 45 atoms held, in a cell of 1.67 nm² by 25 Å, with a dipole correction. Its k-mesh is 2×2 shifted for structures and 2×2 shifted for energies, which are extrapolated from a Gaussian smearing of 0.2 eV. Each energy had a search for lower electronic states. rev-vdW-DF2's also tested for a magnet, and the other methods have spin only where it found one. In a bond or a structure the slab's atoms are marked (s) and the layer's (l), and z is from the slab's highest atom under the layer alone. Atoms count as bonded within 1.22 times the sum of their covalent radii plus 0.1 Å, and hollows of different stacking aren't told apart. Wavenumbers are with the slab held still, so by the reduced mass the stretch of a bond to one of its atoms is too low, by up to about half where that atom is much the lighter. The layer is held still too, so the stretch of a heavy atom's bond to one of its light atoms can be several times too low. The layer's copies are spectators, and whatever the equation names is added to them. Every structure has that same count, which stay whole on the slab but are arranged anew, and its energy is taken against the layer alone, as its own search arranged it, which needn't be the lowest way. What is added can squeeze the spectators into the rest of a small cell, which can cost more than on a wide face at this coverage. Only a metal atom that is added, bare or in a complex, may bond to spectators, and not if one of its ligands is their like. Any other bond to one counts as another species, and so as another step. Whether such a layer would form, or last at a process's temperature, isn't tested here. Each reactant and product is at its lowest found, in a cell of its own with the whole layer.", "the_layer_alone_in_rev-vdW-DF2": {"copies_by_their_bonds": {"C to 1 Mo; C to 2 Mo (×4)": 2, "C to 1 Mo (×4); C to 2 Mo": 2}}, "search": "The learned potential PET-MAD began 18 scans and 40 guesses with the bonds half made, tried tops in 112 further arrangements of the spectators, and refined the lowest. DFT tried 3 of its lowest paths, and a lower one may exist. Moves between sites, of the spectators too, are taken to be faster than the step.", "known_errors": ["Against 15 barriers of small molecules on Ru, Rh, Ir and NiAl, derived from measurements (three are those of functionals that match molecular beams, one of them RPBE), the mean absolute error was 0.41 eV (46% of the mean size) in rev-vdW-DF2, 0.50 (55%) in r²SCAN+rVV10, 0.35 (39%) in optB88-vdW and 0.16 (18%) in RPBE. On average rev-vdW-DF2 put the 7 from the gas 0.56 eV (77%) too low, the 5 splittings on the surface 0.29 eV (31%) too low and the 3 recombinations 0.28 eV (22%) too high. In rev-vdW-DF2, 29 differences between them of over 0.2 eV (0.87 on average) were 58% off, and 86% had the right sign. So rev-vdW-DF2 missed our pass mark (0.2 eV and 25%, with differences under 50% off and 85% right in sign). RPBE met it. Trends between faces are barely tested. No measured case had a halogen, a precursor or a large ligand, or was on Mo or a silicide.", "That check is of clean faces. Among spectators only two values were checked, water's binding among O on Ru and CO's barrier to burning among O on Rh (with 0.44 of a layer, against the measured 0.5), and the mean absolute error was 0.18 eV (20% of the mean size) in rev-vdW-DF2, 0.33 (37%) in r²SCAN+rVV10, 0.18 (21%) in optB88-vdW and 0.27 (30%) in RPBE. These are too few for a pass.", "A lower arrangement may exist. A fragment that is no step's reactant has seldom had such a start.", "Of 161 random states and tops on covered faces, a search twice as long from another seed found one lower by over 0.1 eV for 29 (18%), by 1.12 eV at most, and only a higher one for 25. It found one for 1 of the 2 that had none.", "In 14 random cases with no spin in the narrower cells, VASP's r²SCAN+rVV10 gave the saddles' heights over their two ends within 0.008 eV of this program's on average (1.0% of their mean size), and 0.04 eV at worst."], "outcome": "The top is a saddle that was converged on DFT's forces, with a negative curvature along its mode. DFT relaxations from its two sides gave the structures before and after it. Those could stop at 0.05 eV/Å, so either may be a shelf and no true minimum.", "top_above_the_reactants_eV": {"covered": {"rev-vdW-DF2": 0.14, "r²SCAN+rVV10": 0.17, "optB88-vdW": 0.09}, "clean": {"rev-vdW-DF2": 0.24, "r²SCAN+rVV10": 0.25, "optB88-vdW": 0.22, "RPBE": 0.52}}, "top_above_the_free_molecule_eV": {"covered": {"rev-vdW-DF2": -1.5, "r²SCAN+rVV10": -1.77, "optB88-vdW": -1.65, "RPBE": -0.39, "range": "1.38 eV, 104% of their mean size (0.27 eV without RPBE)", "signs": "agree"}, "clean": {"rev-vdW-DF2": -1.52, "r²SCAN+rVV10": -1.8, "optB88-vdW": -1.54, "RPBE": -0.54}}, "top_above_the_products_eV": {"covered": {"rev-vdW-DF2": 1.74, "r²SCAN+rVV10": 1.9, "optB88-vdW": 1.67, "RPBE": 1.79, "range": "0.23 eV, 13% of their mean size (0.23 eV without RPBE)"}, "clean": {"rev-vdW-DF2": 2.06, "r²SCAN+rVV10": 2.23, "optB88-vdW": 2.06, "RPBE": 2.16}}, "reaction_energy_eV": {"covered": {"rev-vdW-DF2": -1.6, "r²SCAN+rVV10": -1.73, "optB88-vdW": -1.58, "RPBE": -1.77, "range": "0.19 eV, 11% of their mean size (0.15 eV without RPBE)", "signs": "agree"}, "clean": {"rev-vdW-DF2": -1.83, "r²SCAN+rVV10": -1.98, "optB88-vdW": -1.85, "RPBE": -1.63}}, "rise_of_the_top_from_the_clean_face_eV": {"rev-vdW-DF2": 0.03, "r²SCAN+rVV10": 0.03, "optB88-vdW": -0.1, "RPBE": 0.15, "range": "0.25 eV, of values near zero (0.13 eV without RPBE)", "signs": "differ, but only by RPBE's"}, "rates": {"about": "By transition-state theory, at kT/h over the highest in free energy of the top and the two sides, with no tunnelling, diffusion or count of equivalent paths. Where two fragments meet, a constant is per site, and is to be multiplied by both coverages. The adsorbate's atoms vibrate harmonically on a rigid slab, with imaginary modes and those under 50 cm⁻¹ raised to that, which understates the entropy of what is loosely bound. They leave out the layer's own vibrations and the entropy of its arrangements.", "°C": [200, 300, 400], "forward": {"rev-vdW-DF2_zero_point_change_to_the_top_eV": -0.04, "rev-vdW-DF2_prefactor_over_the_top_at_300_°C_per_s": "1.2e+13", "log10_rate_constant_per_s": {"rev-vdW-DF2": [12.0, 12.2, 12.4], "r²SCAN+rVV10": [11.6, 11.9, 12.1], "optB88-vdW": [12.5, 12.7, 12.8], "RPBE": [13.0, 13.1, 13.1], "range": [1.4, 1.2, 1.0], "range_without_RPBE": [0.9, 0.8, 0.7]}}, "backward": {"rev-vdW-DF2_zero_point_change_to_the_top_eV": 0.02, "rev-vdW-DF2_prefactor_over_the_top_at_300_°C_per_s": "4.3e+12", "log10_rate_constant_per_s": {"rev-vdW-DF2": [-6.1, -2.8, -0.5], "r²SCAN+rVV10": [-7.8, -4.2, -1.7], "optB88-vdW": [-5.3, -2.2, 0.0], "RPBE": [-6.8, -3.4, -1.0], "range": [2.5, 2.0, 1.7], "range_without_RPBE": [2.5, 2.0, 1.7]}}, "from_the_gas": {"about": "Of an ideal gas that is trapped at every collision, and then either leaves or takes this step, on 15 sites a nm². It assumes a free way to where the path begins, which may be a ready hole in the layer, so the real chance may be orders of magnitude lower.", "collisions_per_site_and_s_at_10_Pa": [12000.0, 11000.0, 10000.0], "log10_chance_per_collision_if_the_way_in_is_free": {"rev-vdW-DF2": [0.0, 0.0, 0.0], "r²SCAN+rVV10": [0.0, 0.0, 0.0], "optB88-vdW": [0.0, 0.0, 0.0], "RPBE": [-0.6, -1.1, -1.5], "range": [0.6, 1.1, 1.5], "range_without_RPBE": [0.0, 0.0, 0.0]}}}, "in_rev-vdW-DF2": {"apart": {"HCOOH*": "O to 2 Mo; C to 2 Mo; O to 1 Mo", "HCO*": "C to 2 Mo; O to 2 Mo", "OH*": "O to 2 Mo"}, "along_the_path": {"before": {"eV_against_the_top_on_the_structures_mesh": -0.15, "parting_C2–O4_Å": 1.51, "bonded": "O to 2 Mo; C to 1 Mo; O to 1 Mo"}, "top": {"eV_against_the_top_on_the_structures_mesh": 0.0, "parting_C2–O4_Å": 1.87, "bonded": "O to 2 Mo; C to 2 Mo; O to 1 Mo"}, "after": {"eV_against_the_top_on_the_structures_mesh": -0.71, "parting_C2–O4_Å": 3.35, "bonded": "O to 2 Mo; C to 2 Mo; O to 1 Mo"}}, "at_the_top": {"bonds_to_the_slab_Å": {"O1–Mo(s)": [2.19, 2.26], "C2–Mo(s)": [2.16, 2.65], "O4–Mo(s)": [2.21]}, "own_bonds_Å": {"O1–C2": 1.35, "C2–H3": 1.11, "O4–H5": 0.99}, "bader_charge_e": -1.21, "bader_charges_e": {"O1": -1.15, "C2": 0.43, "H3": 0.02, "O4": -1.03, "H5": 0.52}, "work_function_eV": {"the_layer_alone": 3.46, "with_it": 3.55}, "wavenumbers_cm-1": "326i 122 175 225 321 352 413 484 643 841 981 1074 1223 2855 3424", "to_the_nearest_spectators_Å": ["O4–H(l) 2.20", "O1–H(l) 2.64", "H5–H(l) 2.70"], "structure_Å": "O1 0.00 0.00 1.37; C2 0.38 -1.26 1.08; H3 0.31 -1.93 1.96; O4 2.25 -1.18 1.06; H5 2.53 -2.13 0.98; Mo(s) 0.78 1.23 -0.27; Mo(s) -1.60 -0.08 -0.22; Mo(s) 0.40 -1.77 -1.02; Mo(s) 2.82 -0.42 -0.93; H(l) 2.24 0.62 2.33; H(l) -2.52 0.44 2.03; H(l) 1.64 -4.58 1.67"}}, "notes": ["Some of the clean face's values are from a cell of another width."], "doubts": ["The barrier to getting through the layer from the gas has no estimate here, and may be what limits this step."], "run_times": ["a search for a fragment's layers with the learned potential PET-MAD (189 atoms): 6,942 s on 16 vCPUs (AMD EPYC).", "anneals by molecular dynamics, and relaxations with a learned potential, and not DFT (139 atoms): 116 s on one shared H100.", "relaxations with a learned potential, and not DFT (139 atoms): 2 s on one shared H100.", "rev-vdW-DF2 relaxation of a slab in our DFT code, 4 runs (139 atoms): 289 to 945 s each on 16 vCPUs (AMD EPYC).", "rev-vdW-DF2 single point on a slab in our DFT code, with a search for lower electronic states, 4 runs (139 to 144 atoms): 64 to 718 s each on 16 vCPUs (AMD EPYC).", "a search for a fragment's poses with the learned potential PET-MAD (104 atoms): 499 s on 16 vCPUs (Intel Xeon).", "a search for a step's saddles with the learned potential PET-MAD, 2 runs (104 to 144 atoms): 621 to 2,933 s each on 16 vCPUs (AMD EPYC, Intel Xeon).", "a search for a fragment's poses among spectators with the learned potential PET-MAD (144 atoms): 600 s on 16 vCPUs (Intel Xeon).", "rev-vdW-DF2 search for a saddle and its ends in our DFT code, with the learned potential PET-MAD choosing the steps (144 atoms): 6,484 s on 16 vCPUs (Intel Xeon).", "r²SCAN+rVV10 single point on a slab in our DFT code, with a search for lower electronic states, 2 runs (139 to 144 atoms): 346 to 968 s each on 16 vCPUs (AMD EPYC, Intel Xeon).", "optB88-vdW single point on a slab in our DFT code, with a search for lower electronic states, 2 runs (139 to 144 atoms): 81 to 95 s each on 16 vCPUs (AMD EPYC, Intel Xeon).", "RPBE single point on a slab in our DFT code, with a search for lower electronic states, 2 runs (139 to 144 atoms): 71 to 75 s each on 16 vCPUs (AMD EPYC).", "rev-vdW-DF2 force constants of an adsorbate by finite differences in our DFT code (144 atoms): 3,801 s on 16 vCPUs (Intel Xeon)."]}